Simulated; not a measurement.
{"fragment": "I", "formula": "I", "covered_by": "I*, 7 in the cell, or 6.3 a nm²", "face": "CoSi₂(111)", "about": "Part of a network of reactions for the thermal atomic layer deposition of CoSi2 on itself. The slab was cut from the crystal at rev-vdW-DF2's lattice (a = 5.349 Å), and is 10.7 Å thick, with its lowest 50% of atoms held and Si outermost. In rev-vdW-DF2 it had the lowest surface energy of 18 endings of 9 low-index faces that aren't polar, each in its smallest cell, at chemical potentials midway between those of the film's equilibria with its two neighbouring solids. In rev-vdW-DF2's tests of this slab with Cl, CO and an adatom, a finer k-mesh than the energies' moved an energy of adsorption by up to 0.02 eV (1.6%), a wider cell (where the site was the same) by 0.01 eV (1.2%), and more held layers by 0.09 eV (7.5%), where the percentages are of those energies' mean size.", "method": "Plane-wave PAW DFT in our DFT code. rev-vdW-DF2 made the structures and vibrations, from starts that learned potentials proposed, and r²SCAN+rVV10, optB88-vdW and RPBE are single points on those structures. optB88-vdW is close kin to rev-vdW-DF2, so their agreement shows little. RPBE has no dispersion, so it binds large fragments too weakly, to the slab and to each other. A star marks what is adsorbed. Energies are electronic, with no zero-point energy unless they say so. PET-MAD ran with D3 dispersion. The slab is Co36Si72, with its lowest 54 atoms held, in a cell of 1.12 nm² by 27.5 Å, with a dipole correction. Its k-mesh is 2×2 shifted for structures and 3×3 shifted for energies, which are extrapolated from a Gaussian smearing of 0.2 eV. Each energy had a search for lower electronic states. rev-vdW-DF2's also tested for a magnet, and the other methods have spin only where it found one. In a bond or a structure the slab's atoms are marked (s) and the layer's (l), and z is from the slab's highest atom under the layer alone. Atoms count as bonded within 1.22 times the sum of their covalent radii plus 0.1 Å, and hollows of different stacking aren't told apart. Wavenumbers are with the slab held still, so by the reduced mass the stretch of a bond to one of its atoms is too low, by up to about half where that atom is much the lighter. The layer is held still too, so the stretch of a heavy atom's bond to one of its light atoms can be several times too low. The layer's copies are spectators, and whatever the equation names is added to them. Every structure has that same count, which stay whole on the slab but are arranged anew, and its energy is taken against the layer alone, as its own search arranged it, which needn't be the lowest way. What is added can squeeze the spectators into the rest of a small cell, which can cost more than on a wide face at this coverage. Only a metal atom that is added, bare or in a complex, may bond to spectators, and not if one of its ligands is their like. Any other bond to one counts as another species, and so as another step. Whether such a layer would form, or last at a process's temperature, isn't tested here.", "the_layer_alone_in_rev-vdW-DF2": {"copies_by_their_bonds": {"I to 1 Co and 1 Si": 7}}, "known_errors": ["Against 9 binding energies of H, O and small molecules on Ru, Rh and Ir, derived from measurements, the mean absolute error was 0.33 eV (29% of the mean size) in rev-vdW-DF2, 0.49 (43%) in r²SCAN+rVV10, 0.33 (29%) in optB88-vdW and 0.29 (25%) in RPBE. In rev-vdW-DF2, all of them were too strong. RPBE's error is mostly that of NH₃ and two alkanes, which it binds too weakly or not at all. In rev-vdW-DF2, 7 differences between them of over 0.2 eV (0.61 on average) were 25% off, and 100% had the right sign. So rev-vdW-DF2 missed our pass mark (0.2 eV and 25%, with differences under 50% off and 85% right in sign). Trends between faces are barely tested. No measured case had a halogen, a precursor or a large ligand, or was on Mo or a compound.", "That check is of clean faces. Among spectators only two values were checked, water's binding among O on Ru and CO's barrier to burning among O on Rh (with 0.44 of a layer, against the measured 0.5), and the mean absolute error was 0.18 eV (20% of the mean size) in rev-vdW-DF2, 0.33 (37%) in r²SCAN+rVV10, 0.18 (21%) in optB88-vdW and 0.27 (30%) in RPBE. These are too few for a pass.", "A lower arrangement may exist. A fragment that is no step's reactant has seldom had such a start.", "Of 161 random states and tops on covered faces, a search twice as long from another seed found one lower by over 0.1 eV for 29 (18%), by 1.12 eV at most, and only a higher one for 25. It found one for 1 of the 2 that had none.", "In 14 random cases with no spin in the narrower cells, VASP's r²SCAN+rVV10 gave the saddles' heights over their two ends within 0.008 eV of this program's on average (1.0% of their mean size), and 0.04 eV at worst."], "search": "The learned potential PET-MAD relaxed 65 starts, and then 32 changes to the lowest. Some were set aside, as it bonded to a spectator (4 starts). Another learned potential relaxed the lowest again. DFT relaxed 3 of the proposed structures.", "reaction": "I(g) → I*", "its_energy_eV": {"covered": {"rev-vdW-DF2": -1.9, "r²SCAN+rVV10": -2.14, "optB88-vdW": -1.77, "RPBE": -0.88, "range": "1.26 eV, 75% of their mean size (0.37 eV without RPBE)", "signs": "agree"}, "clean": {"rev-vdW-DF2": -2.52, "r²SCAN+rVV10": -2.64, "optB88-vdW": -2.46, "RPBE": -1.97}}, "rise_from_the_clean_face_eV": {"rev-vdW-DF2": 0.61, "r²SCAN+rVV10": 0.49, "optB88-vdW": 0.69, "RPBE": 1.09, "range": "0.60 eV, 83% of their mean size (0.20 eV without RPBE)", "signs": "agree"}, "in_rev-vdW-DF2": {"bonded": "I to 1 Co and 1 Si", "bonded_on_the_clean_face": "I to 1 Co and 1 Si", "bonds_to_the_slab_Å": {"I1–Si(s)": [2.6], "I1–Co(s)": [2.7]}, "bader_charge_e": -0.29, "work_function_eV": {"the_layer_alone": 4.33, "with_it": 4.23}, "wavenumbers_cm-1": "66 90 118", "to_the_nearest_spectators_Å": ["I1–I(l) 3.71", "I1–I(l) 3.72", "I1–I(l) 3.82"], "structure_Å": "I1 0.00 0.00 2.04; Co(s) -0.69 0.29 -0.56; Si(s) 1.21 -0.82 -0.11; I(l) 3.71 -0.04 2.06; I(l) -1.90 3.20 2.08; I(l) 1.83 -3.36 2.06"}, "run_times": ["a search for a fragment's layers with the learned potential PET-MAD (119 atoms): 2,226 s on 16 vCPUs (AMD EPYC).", "anneals by molecular dynamics, and relaxations with a learned potential, and not DFT, 2 runs (115 to 116 atoms): 108 to 109 s each on one shared H100.", "relaxations with a learned potential, and not DFT, 3 runs (115 to 116 atoms): 1 to 2 s each on one shared H100.", "rev-vdW-DF2 relaxation of a slab in our DFT code, 11 runs (115 to 116 atoms): 67 to 159 s each on 16 vCPUs (AMD EPYC, Intel Xeon).", "rev-vdW-DF2 single point on a slab in our DFT code, with a search for lower electronic states, 5 runs (115 to 116 atoms): 27 to 709 s each on 16 vCPUs (AMD EPYC, Intel Xeon).", "a search for a fragment's poses with the learned potential PET-MAD (109 atoms): 107 s on 16 vCPUs (AMD EPYC).", "a search for a fragment's poses among spectators with the learned potential PET-MAD (116 atoms): 424 s on 16 vCPUs (Intel Xeon).", "r²SCAN+rVV10 single point on a slab in our DFT code, with a search for lower electronic states, 2 runs (115 to 116 atoms): 242 to 247 s each on 16 vCPUs (AMD EPYC, Intel Xeon).", "optB88-vdW single point on a slab in our DFT code, with a search for lower electronic states, 2 runs (115 to 116 atoms): 77 to 135 s each on 16 vCPUs (AMD EPYC, Intel Xeon).", "RPBE single point on a slab in our DFT code, with a search for lower electronic states, 2 runs (115 to 116 atoms): 56 to 72 s each on 16 vCPUs (AMD EPYC, Intel Xeon).", "rev-vdW-DF2 force constants of an adsorbate by finite differences in our DFT code (116 atoms): 195 s on 16 vCPUs (AMD EPYC)."]}